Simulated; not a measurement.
{"formula": "SrNiSn3", "space_group": "I4mm", "property": "electric field gradients and quadrupole couplings", "method": {"name": "r²SCAN", "program": "our DFT code", "known_error": "In our tests on 74 crystals, 83 quadrupole couplings of various elements lay typically 10% from the measured ones, and within 25% four times in five, though small ones can be far off."}, "notes": ["The gradients are for atoms at rest. Vzz is the tensor's principal value of largest size. A coupling is the size of eQVzz/h, for the isotope's tabulated quadrupole moment Q (Stone, IAEA, INDC(NDS)-0833, 2021). A site's number counts its element's sites in the structure's order.", "Spin–orbit coupling is left out, which can move the gradients at and beside Sn. In our tests it moved some heavy elements' by next to nothing, and Bi's in Bi₂Se₃ by over half.", "The gradient at Ni is less sure than the known error says. In our repeats of gradients over 0.3 × 10²¹ V/m² that passed our other checks, our DFT code's and VASP's sizes differed by over a quarter at 17 of 48 sites of Ni and 12 of 44 of Ir, against 4% of all others."], "caution": "Some of these results are doubtful; see the notes after them.", "structure": {"cell": {"a": 4.74, "c": 10.917}, "sites": [["Sr", "2a", 0, 0, 0], ["Ni", "2a", 0, 0, 0.3406], ["Sn", "2a", 0, 0, 0.5687], ["Sn", "4b", 0, 0.5, 0.2497]], "relaxed_in": "r²SCAN", "starting_structure": "a measured one from the Crystallography Open Database"}, "values": {"sites": {"Sr": {"Vzz_1e21_V_per_m2": 1.13, "asymmetry": 0.0, "isotope": "87Sr", "quadrupole_coupling_size_MHz": 8.34, "highest_NQR_line_MHz": 1.39}, "Ni": {"Vzz_1e21_V_per_m2": -2.0, "asymmetry": 0.0, "Vzz_axis": "along c (towards a neighbouring Sn)", "isotope": "61Ni", "quadrupole_coupling_size_MHz": 7.83, "highest_NQR_line_MHz": 3.92}, "Sn1": {"Vzz_1e21_V_per_m2": -8.84, "asymmetry": 0.0}, "Sn2": {"Vzz_1e21_V_per_m2": 19.4, "asymmetry": 0.3}}}, "ground_state": {"method": "r²SCAN", "program": "our DFT code", "energy_above_hull_meV_per_atom": 7, "magnetic_order": "none"}, "notes_on_the_results": {"notes": ["At Ni, a coarser mesh of k-points changes the gradient by 6%.", "By Löwdin's projections, Ni's d orbitals hold 8.96 electrons, and dxy + dx²−y² − (dxz + dyz)/2 − dz² is −0.07, with z along the axis of Vzz. These counts move charge from anions to cations, so they compare only between sites with like neighbours, and to about 0.03 electron. A positive imbalance makes Vzz more positive, but uneven p orbitals, which aren't counted, often outweigh it.", "At Sr, Sn1 and Sn2, a coarser mesh of k-points may change the gradient by up to a quarter, or by 0.04 × 10²¹ V/m² where it is small."]}, "run_times": {"this_property": ["Our DFT code, r²SCAN single point with electric field gradients, 2 runs (5 atoms): 29 s (1,600 k-points) and 32 s (3,200 k-points) on 4 vCPUs.", "Our DFT code, r²SCAN single point (5 atoms, 864 k-points): 17 s on 4 vCPUs (AMD EPYC).", "Together these used 5.2 vCPU-minutes."]}}